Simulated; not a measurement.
{"formula": "CuInHfS3", "space_group": "P2_1/m", "property": "spin–orbit splittings at the band edges", "method": {"name": "r²SCAN with spin–orbit coupling", "program": "dft", "known_error": "In our tests on 11 semiconductors with no atom heavier than tellurium, r²SCAN's split-off energies were typically 5% under the measured ones (in Carrier and Wei, arXiv:cond-mat/0403409), while its gaps are usually too narrow, and its spin splittings have had only one test against measurement (Sakano et al., arXiv:1205.3005)."}, "notes": ["The bands, and so the gap, were made self-consistent with spin–orbit coupling, with no atom moved.", "The crystal has an inversion, which with time reversal keeps every level twofold, so no band's spins are split.", "Coordinates of k are in the reciprocal axes of the conventional cell.", "The remaining notes are on the crystal's structure and ground state.", "r²SCAN puts Cu's and Ag's filled d levels too high, so such a compound's gap is typically 0.6 to 1.1 eV too narrow, and can close."], "values": {"r²SCAN_gap_without_the_coupling_eV": 0.84, "r²SCAN_gap_with_the_coupling_eV": 0.84, "valence_top_at": "zone-boundary point k = (0.5, 0, −0.5)", "conduction_bottom_at": "zone-boundary point k = (0.5, 0, 0)", "valence_spin_splitting_meV": 0, "valence_spin_splitting_coefficient_α_eV_Å": 0, "conduction_spin_splitting_meV": 0, "conduction_spin_splitting_coefficient_α_eV_Å": 0}, "structure": {"cell": {"a": 8.525, "b": 3.699, "c": 8.948, "beta": 110.8}, "sites": [["Cu", "2e", 0.08, 0.25, 0.1018], ["In", "2e", 0.2175, 0.25, 0.7574], ["Hf", "2e", 0.6837, 0.25, 0.6611], ["S", "2e", 0.124, 0.25, 0.3704], ["S", "2e", 0.5316, 0.25, 0.3493], ["S", "2e", 0.784, 0.25, 0.9584]], "relaxed_in": "r²SCAN", "starting_structure": "a calculated one from the Alexandria database"}, "ground_state": {"method": "r²SCAN", "program": "dft", "energy_above_hull_meV_per_atom": 53, "magnetic_order": "none"}, "notes_on_the_results": {"notes": ["Without the coupling, neither edge is a threefold level that lies clear of the other bands, so no split-off energy is given."]}, "run_times": {"this_property": ["r²SCAN+SOC single point with band energies (12 atoms, 60 k-points, with a search for the band edges over many further k-points): 13 s on 16 vCPUs (AMD EPYC)."]}}